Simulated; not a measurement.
{"formula": "TlCrMo2O8", "space_group": "Pnma", "property": "band gap", "method": {"name": "HSE06, without phonons or spin–orbit coupling, but for the values that name the coupling", "program": "dft", "known_error": "In our tests on 44 magnetic insulators of 3d metals, HSE06 missed the measured gap, mostly an edge of absorption, by 0.7 eV on average, and was usually too wide."}, "notes": ["Whether the gap is direct is judged in the zone of the magnetic cell, which is twice as large as the crystal's primitive cell and folds its bands.", "Excitations within a partly filled d shell can absorb light far below this gap.", "That is with the moments along c, and is only an estimate, since a magnet's band edges may be other states in the two methods.", "The remaining notes are on the crystal's structure and ground state.", "r²SCAN+U can choose the wrong magnetic order, or give one to a crystal that really has none."], "values": {"band_gap_eV": 4.25, "gap_type": "direct", "least_direct_gap_eV": 4.25, "band_gap_with_spin_orbit_eV": 4.24, "sizes_of_the_largest_moments_within_atomic_spheres_μB": {"Cr": 2.4}}, "structure": {"cell": {"a": 14.824, "b": 5.65, "c": 8.895}, "sites": [["Tl", "4c", 0.1163, 0.25, 0.0686], ["Cr", "4c", 0.3757, 0.25, 0.1776], ["Mo", "4c", 0.2199, 0.25, 0.4909], ["Mo", "4c", 0.4738, 0.25, 0.7967], ["O", "4c", 0.1293, 0.25, 0.3702], ["O", "4c", 0.3184, 0.25, 0.3771], ["O", "4c", 0.3818, 0.25, 0.6763], ["O", "4c", 0.4378, 0.25, 0.9854], ["O", "8d", 0.0407, 0.5032, 0.7483], ["O", "8d", 0.2115, 0.5123, 0.6034]], "relaxed_in": "r²SCAN+U (U = 1 eV on Cr and 2.7 eV on Mo)", "starting_structure": "a calculated one from the Materials Project"}, "ground_state": {"method": "r²SCAN+U", "program": "dft", "energy_above_hull_meV_per_atom": 0, "band_gap_eV": 2.98, "band_gap_with_spin_orbit_eV": 2.97, "magnetic_order": "antiferromagnetic"}, "notes_on_the_results": {"notes": ["The gap with spin–orbit coupling is HSE06's, less the 0.01 eV that the coupling takes from the gap in r²SCAN+U on this structure."]}, "run_times": {"this_property": ["HSE06 single point with band energies (96 atoms, 4 k-points, bands at 2 k-points, spin-polarised): 3.2 min on 32 vCPUs (AMD EPYC)."]}}